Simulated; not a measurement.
{"formula": "Ba4PdO6", "space_group": "R-3c", "property": "elastic stiffness", "method": {"name": "r²SCAN, from the stresses under strains of about 1% with the atoms relaxed, at 0 K", "program": "dft", "known_error": "In our tests of r²SCAN on semiconductors and insulators without moments, the bulk modulus was typically 6% from the measured one (167 crystals), and the shear modulus 4%, mostly too high (57)."}, "notes": ["The constants are the independent ones, in Voigt's notation, with x along a and y in the plane of a and b.", "The first three moduli are a polycrystal's, as Hill's means of Reuss's and Voigt's bounds, and they give the sound speeds and the Debye temperature. The hydrostatic bulk modulus is a single crystal's, in the limit of zero pressure. The minimum conductivity is Cahill's estimate of what vibrations alone would carry in the same solid fully disordered, at high temperature, and isn't the crystal's.", "An elastically stable crystal can still have unstable vibrations.", "The remaining notes are on the crystal's structure and ground state.", "In our tests on compounds of Rh, Ir, Pd, Pt or Au with oxygen or a halogen, the gap in r²SCAN was typically 30 to 50% narrower than HSE06's, which may itself be too wide."], "structure": {"cell": {"a": 10.224, "c": 12.706}, "sites": [["Ba", "6a", 0, 0, 0.25], ["Ba", "18e", 0.3698, 0, 0.25], ["Pd", "6b", 0, 0, 0], ["O", "36f", 0.0216, 0.1766, 0.4058]], "relaxed_in": "r²SCAN", "starting_structure": "a calculated one from the Materials Project"}, "values": {"bulk_modulus_GPa": 84.5, "shear_modulus_GPa": 39.6, "young_modulus_GPa": 103, "poisson_ratio": 0.3, "elastically_stable": true, "elastic_constants_GPa": {"C11": 133, "C12": 59.0, "C13": 51.9, "C33": 172, "C44": 36.1, "C14": 1.7}, "density_g_per_cm3": 6.51, "hydrostatic_bulk_modulus_GPa": 84.1, "bulk_modulus_bounds_GPa": [84.1, 84.8], "shear_modulus_bounds_GPa": [39.0, 40.1], "universal_anisotropy_index": 0.15, "bulk_over_shear_modulus": 2.14, "young_moduli_along_x_y_z_GPa": [101, 101, 144], "linear_compressibilities_along_x_y_z_per_TPa": [4.36, 4.36, 3.18], "longitudinal_sound_speed_km_per_s": 4.59, "transverse_sound_speed_km_per_s": 2.46, "mean_sound_speed_km_per_s": 2.75, "debye_temperature_K": 316, "minimum_lattice_thermal_conductivity_W_per_m_K": 0.79}, "ground_state": {"method": "r²SCAN", "program": "dft", "energy_above_hull_meV_per_atom": 0, "magnetic_order": "none"}, "run_times": {"this_property": ["r²SCAN relaxation in a fixed cell for the elastic constants, 5 runs (22 atoms, 54 k-points): from 10 s (2 steps) to 21 s (4 steps) on 16 vCPUs (AMD EPYC), summing to 79 s."]}}